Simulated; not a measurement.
{"formula": "ZnMn3F8", "space_group": "C222", "property": "phonon spectrum", "method": {"name": "harmonic phonons by finite displacements in r²SCAN+U", "program": "The DFT code for the forces and phonopy 4.13 for the interpolation, with our own scripts for the force constants and sums", "known_error": "In our tests of r²SCAN on magnetic insulators, mostly with a U, the highest optical frequency at Γ, without any longitudinal shift, was typically 1% from the measured one and at worst 35% (17 crystals), and the entropy, which lacks the spins' part, up to 22% too low (4)."}, "notes": ["The force constants are from frozen waves at 8 distinct wavevectors, on a superlattice that is at least 11 Å across.", "Its magnetic state has less symmetry than its space group, as has any distortion that comes with it, which can split modes, and where it makes two kinds of one named point, the softer is listed.", "The LO–TO splitting is from Born charges and ε∞ found by perturbation theory with PBEsol+U, on the crystal as relaxed in PBEsol+U, with a U of 3.9 eV on Mn, so the longitudinal modes and the highest frequency are less sure than the rest.", "The optical frequencies at Γ are without the shift of the longitudinal modes.", "The sums over the modes are given whether or not the crystal survives to each temperature, and leave out anharmonicity, thermal expansion and the spins' part.", "The forces are those of its calculated ferrimagnetic order at 0 K.", "An instability between the calculated wavevectors could be missed, as could a weak one to a uniform strain.", "The Debye temperature is that of a Debye spectrum with the same mean frequency, and can lie far from the usual one, which rests on the sound waves.", "The dispersion's lines are in the reciprocal axes of the conventional cell, and run from Γ up to the wave that doubles the primitive cell. A point with * is interpolated, which is least sure for the lowest branches, and can make a real mode imaginary. At ζ = 0 the longitudinal modes have their shift for that direction. The moments make some equivalent directions unlike. Each line is only one of those, and its indices don't say which.", "Wavevectors q are in the reciprocal axes of the conventional cell. After ≡ comes the shortest equivalent one.", "The remaining notes are on the crystal's structure and ground state.", "In our tests on five chlorides and bromides, the gap in r²SCAN with a U was up to 1.5 eV too narrow. We have tested no fluoride, whose gap may be several eV too narrow.", "r²SCAN+U can choose the wrong magnetic order, or give one to a crystal that really has none."], "caution": "Some of these results are doubtful; see the notes after them.", "values": {"has_imaginary_modes": null, "highest_frequency_cm-1": 483, "optical_frequencies_at_gamma_cm-1": [58, 66, 115, 126, 131, 143, 145, 172, 187, 193, 212, 215, 220, 251, 255, 264, 265, 274, 278, 279, 280, 287, 316, 326, 329, 345, 348, 381, 386, 392, 392, 408, 461], "highest_longitudinal_frequency_at_gamma_cm-1": 483, "frequencies_at_zone_boundary_cm-1": {"q = (1, 0, 0) ≡ (0, 1, 0)": [9, 50, 79, 83, 90, 105, 106, 119, 130, 141, 152, 179, 191, 209, 215, 220, 226, 234, 248, 272, 279, 296, 308, 311, 320, 329, 334, 339, 348, 377, 388, 397, 401, 402, 420, 458], "q = (0, 0, 1/2)": [29, 38, 82, 84, 108, 116, 126, 127, 130, 138, 189, 191, 196, 202, 235, 239, 240, 246, 247, 259, 270, 272, 273, 286, 300, 303, 337, 340, 352, 376, 378, 379, 407, 411, 470, 477], "q = (1/2, 1/2, 1/2)": [32, 53, 76, 94, 111, 114, 139, 141, 145, 148, 151, 170, 174, 189, 222, 229, 232, 251, 253, 259, 264, 272, 309, 310, 323, 338, 343, 352, 354, 363, 378, 385, 398, 420, 428, 436], "q = (1/2, 1/2, 0)": [35, 68, 82, 101, 104, 107, 111, 122, 141, 163, 167, 173, 182, 188, 223, 232, 239, 241, 260, 264, 267, 270, 292, 306, 307, 316, 327, 343, 360, 365, 378, 389, 391, 408, 452, 460], "q = (1, 0, 1/2) ≡ (0, 1, 1/2)": [67, 75, 75, 77, 113, 115, 115, 117, 140, 145, 165, 174, 199, 201, 211, 214, 233, 236, 248, 248, 285, 290, 300, 302, 316, 318, 332, 340, 344, 354, 376, 377, 422, 434, 441, 464]}, "dispersion_cm-1": {"(ζ, 0, 0)": {"ζ = 0": [0, 0, 0, 59, 66, 116, 126, 136, 143, 145, 172, 187, 211, 212, 215, 220, 251, 255, 264, 265, 274, 279, 279, 280, 287, 316, 329, 344, 348, 369, 381, 386, 393, 408, 460, 461], "ζ = 1/2*": [60, 67, 75, 95, 107, 109, 112, 117, 133, 161, 164, 184, 188, 200, 212, 231, 233, 240, 255, 265, 266, 291, 298, 304, 306, 308, 329, 346, 362, 364, 378, 380, 395, 408, 450, 458], "ζ = 1": [9, 50, 79, 83, 90, 105, 106, 119, 130, 141, 152, 179, 191, 209, 215, 220, 226, 234, 248, 272, 279, 296, 308, 311, 320, 329, 334, 339, 348, 377, 388, 397, 401, 402, 420, 458]}, "(0, ζ, 0)": {"ζ = 0": [0, 0, 0, 58, 66, 115, 126, 131, 143, 146, 172, 187, 193, 212, 215, 220, 252, 255, 264, 265, 274, 278, 279, 287, 316, 326, 327, 345, 347, 381, 386, 392, 393, 408, 440, 461], "ζ = 1/2*": [23, 28, 63, 70, 77, 100, 123, 125, 131, 143, 165, 177, 200, 210, 218, 219, 233, 247, 250, 269, 277, 283, 295, 313, 315, 328, 332, 340, 344, 378, 388, 392, 399, 409, 430, 460], "ζ = 1": [9, 50, 79, 83, 90, 105, 106, 119, 130, 141, 152, 179, 191, 209, 215, 220, 226, 234, 248, 272, 279, 296, 308, 311, 320, 329, 334, 339, 348, 377, 388, 397, 401, 402, 420, 458]}, "(0, 0, ζ)": {"ζ = 0": [0, 0, 0, 58, 66, 115, 127, 131, 143, 145, 182, 192, 193, 212, 215, 220, 251, 255, 264, 265, 274, 278, 279, 280, 287, 326, 329, 345, 348, 375, 386, 388, 392, 408, 459, 483], "ζ = 1/4*": [21, 27, 68, 73, 75, 111, 123, 134, 138, 148, 173, 191, 207, 211, 216, 228, 243, 253, 257, 269, 271, 272, 278, 279, 290, 319, 332, 343, 349, 378, 379, 386, 396, 412, 463, 481], "ζ = 1/2": [29, 38, 82, 84, 108, 116, 126, 127, 130, 138, 189, 191, 196, 202, 235, 239, 240, 246, 247, 259, 270, 272, 273, 286, 300, 303, 337, 340, 352, 376, 378, 379, 407, 411, 470, 477]}}, "density_of_states": {"bin_width_cm-1": 25, "percent_of_modes": [0, 3, 5, 5, 7, 7, 5, 6, 6, 8, 7, 6, 7, 8, 5, 7, 4, 3, 3, 0]}, "mean_frequency_cm-1": 245, "mean_frequency_by_element_cm-1": {"Zn": 185, "Mn": 196, "F": 271}, "debye_temperature_of_the_mean_frequency_K": 471, "widest_gap_cm-1": 0, "zero_point_energy_meV_per_atom": 45.6, "vibrational_free_energy_meV_per_atom": {"50 K": 45, "100 K": 43, "200 K": 29, "298 K": 7, "600 K": -103, "1000 K": -307}, "vibrational_entropy_J_per_K_mol_atoms": {"50 K": 2.4, "100 K": 7.5, "200 K": 18.0, "298 K": 26.2, "600 K": 42.4, "1000 K": 54.8}, "isochoric_heat_capacity_J_per_K_mol_atoms": {"50 K": 4.4, "100 K": 11.0, "200 K": 18.9, "298 K": 21.8, "600 K": 24.1, "1000 K": 24.6}, "isochoric_specific_heat_at_298_K_J_per_g_K": 0.685, "mean_on_site_force_constant_N_per_m": {"Zn": 180, "Mn": 163, "F": 96}, "rms_displacement_along_one_axis_at_298_K_Å": null, "rms_displacement_along_one_axis_at_0_K_Å": null, "rms_displacement_by_axis_at_298_K_Å": null}, "structure": {"cell": {"a": 5.61, "b": 9.978, "c": 6.242}, "sites": [["Zn", "2a", 0, 0, 0], ["Mn", "2d", 0, 0, 0.5], ["Mn", "4k", 0.25, 0.25, 0.2466], ["F", "4g", 0, 0.2066, 0], ["F", "4h", 0, 0.2136, 0.5], ["F", "8l", 0.2346, 0.0348, 0.2411]], "relaxed_in": "r²SCAN+U (U = 1.7 eV on Mn)", "starting_structure": "a calculated one from the Alexandria database"}, "ground_state": {"method": "r²SCAN+U", "program": "dft", "energy_above_hull_meV_per_atom": 82, "magnetic_order": "ferrimagnetic", "kind_of_order_is_decided_in_this_method": false}, "notes_on_the_results": {"notes": ["The mode of 9 cm⁻¹ at the zone-boundary point q = (1, 0, 0) ≡ (0, 1, 0) is within the calculation's noise of zero, and so might be imaginary.", "The zone's boundary is listed only where a wave doubles the cell. The softest mode there has 64% of its kinetic energy on Mn and 36% on F. Mn moves furthest.", "The spectrum has no gap wider than 6 cm⁻¹.", "A mode at Γ or on the zone's boundary is too soft, beside the calculation's noise, to be sure of its frequency or that it's real, so the displacements are unsettled and may be far off, and the sums at 50 to 200 K are less sure than the rest.", "The remaining notes are on the crystal's structure and ground state.", "The magnetic order is undecided, since the lowest states are too close to rank with confidence.", "The gap depends on the order: in r²SCAN+U and on the same k-points, another state, with opposed spins and no net moment, has a gap that is 0.13 eV wider."]}, "run_times": {"this_property": ["r²SCAN+U single point (12 atoms, 128 k-points, spin-polarised): 41 s on 4 vCPUs (AMD EPYC).", "r²SCAN+U single point, 172 runs (spin-polarised): from 11 s (12 atoms, 128 k-points) to 42 s (24 atoms, 64 k-points) on 16 vCPUs, summing to 76 min.", "PBEsol+U single point (12 atoms, 72 k-points, spin-polarised): 15 s on 4 vCPUs (AMD EPYC).", "PBEsol+U single point (12 atoms, 240 k-points, spin-polarised): 8 s on 16 vCPUs (AMD EPYC).", "PBEsol+U relaxation (12 atoms, 72 k-points, spin-polarised, 5 steps): 10 s on 16 vCPUs (AMD EPYC).", "PBEsol+U single point with band energies, 2 runs (12 atoms, 240 k-points, spin-polarised): 13 s (bands at 20 k-points) and 22 s (bands at 122 k-points) on 16 vCPUs (AMD EPYC).", "PBEsol+U DFPT permittivity and Born charges with their ground state (12 atoms, 60 k-points, further k-points of its own for the field's response, spin-polarised): 28 s on 16 vCPUs (AMD EPYC).", "phonopy, phonon spectrum and thermal properties from given force constants (12 atoms): 4 s on 4 vCPUs (AMD EPYC).", "phonopy, phonon density of states from given force constants (12 atoms): 2 s on 4 vCPUs (AMD EPYC).", "phonopy, phonon dispersion from given force constants (12 atoms): 1 s on 4 vCPUs (AMD EPYC).", "Together these used 21 vCPU-hours."]}}